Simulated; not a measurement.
{"formula": "Nb", "space_group": "Im-3m", "property": "sound speeds, the Debye temperature, and rough estimates of the thermal conductivity", "method": {"name": "Christoffel's equation for sound, starting from the crystal as relaxed in r²SCAN+D3", "program": "dft", "run_in": "r²SCAN+D3", "by_quantity": ["Debye temperature, longitudinal speed of sound, transverse speed of sound: r²SCAN+D3, from the elastic constants"], "in_general": "The elastic constants, from strained cells in the ground state's own method, give the speeds and the Debye temperature. Cahill's model gives the conductivity of a glass, and Slack's formula a rough one for the crystal, with no scattering calculated and the anharmonicity guessed from Poisson's ratio. In our test on 51 measured crystals, with r²SCAN's elastic constants, Slack's was typically off by a factor of 2.6, either way. The ground state's own program gives the stresses. Our own scripts fit the elastic constants to them, and apply the published formulas."}, "structure": {"cell": {"a": 3.282}, "sites": [["Nb", "2a", 0, 0, 0]], "relaxed_in": "r²SCAN+D3", "starting_structure": "a measured one from the Crystallography Open Database"}, "values": {"longitudinal_sound_speed_of_a_polycrystal_in_km/s": 4.97, "shear_sound_speed_of_a_polycrystal_in_km/s": 1.7, "Debye_mean_of_the_sound_speeds_in_km/s": 1.83, "highest_sound_speed_in_any_direction_in_km/s": 5.48, "lowest_sound_speed_in_any_direction_in_km/s": 1.21, "acoustic_impedance_of_a_polycrystal_in_MRayl": 43.3, "Debye_temperature_from_the_elastic_constants_in_K": 209, "least_lattice_thermal_conductivity_at_300_K_by_Cahill's_model_in_W/(m_K)": 0.63, "lattice_thermal_conductivity_at_300_K_by_Slack's_formula_in_W/(m_K)": null}, "notes_on_the_results": {"notes": ["Sound, from the elastic constants by the DFT code's r²SCAN+D3: in a polycrystal 4.97 km/s lengthwise and 1.70 in shear, from a bulk modulus of 182 GPa, a shear modulus of 25.3 GPa and a density of 8.72 g/cm³. Its acoustic impedance is 43.3 MRayl.", "The three waves' speeds in km/s are 5.48, 1.21 and 1.21 along a. Over all directions they range from 1.21 to 5.48.", "Debye temperature: 209 K, from a mean speed of 1.83 km/s, which is over the single crystal's directions and weights the slowest waves most.", "Cahill's model gives 0.63 W/(m K) at 300 K for the conductivity that its lattice would have as a glass, which is roughly the least that it could have.", "In r²SCAN+D3 it is a metal, whose electrons carry and scatter heat, so Slack's estimate is left out."]}, "run_times": {"this_calculation": ["r²SCAN+D3 relaxation in a fixed cell for the elastic constants, 2 runs (1 atom, 29×29×29 k-mesh, 1 step): 4 to 5 s each on 16 vCPUs (AMD EPYC)."]}}